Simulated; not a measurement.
{"formula": "VO(AsO4)", "space_group": "Pnma", "property": "dielectric response", "method": {"name": "r²SCAN perturbation theory, at 0 K", "program": "dft", "known_error": "In our tests against measurements, in r²SCAN, electronic permittivities under 5, in transition metals' compounds, were typically 10% off (4 crystals)."}, "notes": ["The indices and the reflectance, at normal incidence, hold well below the gap and above the vibrations, and the polarisability is by Clausius and Mossotti's relation. A single permittivity is a mean over directions, and the single index and the reflectance follow from the mean electronic permittivity. The principal indices are listed lowest first, and the birefringence is their spread.", "Tensors have x along a and y in the plane of a and b, and a Born tensor is that of the atom at its site's listed position, with a row for each direction of the field. An element's sites are numbered in the structure's order.", "The listed frequencies are harmonic, at Γ and transverse, with each degenerate set given once, and a negative one is imaginary. Stability away from Γ wasn't calculated.", "The remaining notes are on the crystal's structure and ground state.", "In our tests on thirteen oxides of pentavalent V, the gap in r²SCAN was from 13% narrower than the measured one to 30% wider, and more often wider."], "structure": {"cell": {"a": 7.812, "b": 6.337, "c": 7.328}, "sites": [["V", "4c", 0.1714, 0.25, 0.2364], ["As", "4c", 0.3805, 0.25, 0.6184], ["O", "4c", 0.0632, 0.25, 0.0027], ["O", "4c", 0.2016, 0.25, 0.4871], ["O", "4c", 0.3627, 0.25, 0.1696], ["O", "8d", 0.1207, 0.5401, 0.2572]], "relaxed_in": "r²SCAN", "starting_structure": "a calculated one from the Materials Cloud three-dimensional crystals database, as copied in the data set Massive Atomic Diversity"}, "values": {"static_permittivity": null, "electronic_permittivity": 4.14, "ionic_permittivity": null, "refractive_index": 2.04, "principal_refractive_indices": [1.947, 2.023, 2.132], "birefringence": 0.185, "reflectance_below_the_gap": 0.116, "electronic_polarisability_Å3_per_formula_unit": 11.1, "static_permittivity_tensor": null, "electronic_permittivity_tensor": [[3.79, 0, 0], [0, 4.54, 0], [0, 0, 4.09]], "born_charges_e": [{"site": "V", "mean": 5.05, "tensor": [[4.21, 0, 2.05], [0, 6.18, 0], [0.95, 0, 4.77]]}, {"site": "As", "mean": 4.79, "tensor": [[4.24, 0, -0.16], [0, 5.55, 0], [0.91, 0, 4.58]]}, {"site": "O1", "mean": -2.08, "tensor": [[-2.46, 0, -1.73], [0, -1.35, 0], [-1.07, 0, -2.42]]}, {"site": "O2", "mean": -2.22, "tensor": [[-1.62, 0, -1.6], [0, -1.27, 0], [-1.4, 0, -3.75]]}, {"site": "O3", "mean": -1.09, "tensor": [[-2.36, 0, 0.22], [0, -0.47, 0], [-0.1, 0, -0.44]]}, {"site": "O4", "mean": -2.23, "tensor": [[-1.01, 0.23, -0.25], [0.41, -4.31, 0.56], [-0.03, 1.01, -1.37]]}], "infrared_active_frequencies_cm-1": [121, 136, 137, 169, 175, 207, 236, 251, 266, 266, 271, 313, 313, 374, 397, 410, 432, 457, 472, 474, 512, 532, 740, 764, 802, 903, 912, 940, 962, 1016, 1083], "permittivity_that_each_adds": null, "other_optical_frequencies_cm-1": [-40, 61, 63, 91, 104, 105, 113, 119, 133, 144, 146, 178, 191, 196, 204, 218, 254, 267, 276, 279, 283, 291, 315, 334, 352, 357, 369, 388, 391, 393, 394, 412, 455, 458, 469, 473, 484, 522, 535, 742, 801, 801, 802, 802, 804, 847, 950, 952, 1012, 1091], "highest_polar_longitudinal_frequency_cm-1": 1085}, "ground_state": {"method": "r²SCAN", "program": "dft", "energy_above_hull_meV_per_atom": 0, "magnetic_order": "none"}, "notes_on_the_results": {"notes": ["The static permittivity is too unsure to count as a result. A vibration at Γ is imaginary, at 40i cm⁻¹, so in r²SCAN the crystal would distort, unless zero-point motion or heat holds it. The ions' response holds only at a minimum. Moving the atoms along the vibration at 40i cm⁻¹ would lower the space group to P2_1/c. As calculated, the static permittivity would be 9.33 along a, 20.1 along b and 8.49 along c, with a mean of 12.6.", "The lowest optical vibration's kinetic energy is 85% O and 15% As, and the highest one's 76% O and 24% V.", "By site, the lowest vibration's kinetic energy is 43% O4, 37% O1 and 15% As.", "The structure's symmetry forbids piezoelectricity."]}, "run_times": {"this_property": ["r²SCAN DFPT Γ-point phonons, permittivity and Born charges with their ground state (28 atoms, 48 k-points, further k-points of its own for the field's response): 1.7 min on 16 vCPUs (AMD EPYC)."]}}